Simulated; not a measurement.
{"material": "amorphous SiO₂/largely crystalline HfO₂ with an oxide layer of 50% Dy and 50% P", "family": "dipole layers between amorphous silica and largely crystalline hafnia", "design": {"dopant": "Dy", "codopant": "P", "share": 50}, "added_cations_1e14_per_cm2": {"Dy": 3.63, "P": 3.63}, "method": "Learned potentials made this structure. NEP89 quenched the two films, and PET-MAD relaxed them, and then, with every mass set to 25 u, melted the middle of the stack at 5000 K, held it at 3200 K for 4.5 ps, cooled it to 1400 K in 9 ps and then to 100 K, and relaxed it. r²SCAN in our DFT code at 500 eV (PAW, Γ point, dipole correction) then relaxed it for up to 12 steps, towards 0.12 eV/Å. Atoms tagged 0 stayed where the potentials put them, and those tagged 2 moved as one body. The undoped stacks' and crystalline oxides' values were calculated beforehand in our DFT code, with the same PAW files. A threshold shift is the vacuum step of a blank, which is the same stack with a layer of HfO₂, less this stack's. The learned potential is poor for open 4f shells, so it melted Y in place of Dy, and only the DFT relaxation tells the two apart. There Dy is trivalent, with its 4f electrons held in the core, so their levels are left out of the gap. In trials with P alone, no chain of bonds joined the silica to the hafnia in 3 of 16 cells. The shift of such a cell is that of two separate faces with the oxide between them, and not of a bonded gate stack.", "check_against_measurements": "This method missed its check: for six elements, differences between mean shifts were 0.32 V off, where 0.25 was allowed and predicting no change gives 0.44. That supports a large change's direction, and not its size. The other quantities are unchecked. Measured with Dy alone, in other stacks: about −0.25 V from a 1 nm cap, of which an unknown share reached the interface (Van Elshocht et al., Journal of Vacuum Science and Technology B 27, 209, 2009). No measured shift was compared for P.", "limits": "There is no silicon channel, gate metal or fixed charge, and the layer was put at the interface by hand. The potentials have no explicit long-range electrostatics. PET-MAD's energies favour large dipoles more than r²SCAN's do, so it probably exaggerates differences between layers. The slab's free faces can set its gap. The melt's height is fixed by an assumed volume for each oxide, which the added thickness mostly repeats.", "note": "This is one small glass. Its step scatters from glass to glass by 0.6 to 1.2 V, depending on the layer, so only the mean of many is a prediction. A state's shares are as our DFT code divides it among the atoms, and another division would give other shares.", "caution": "Some of these results are doubtful; see the notes after them.", "zero_of_the_shifts": "The blank only adds HfO₂ to HfO₂, which should shift nothing, yet its vacuum step lies 0.26 ± 0.05 V from that of the stack with no layer, for an unknown cause. So the zero of these shifts is unsure by about that much, and those from the blank were mostly more negative than the measured ones. This layer's mean shift is negative from the blank and positive from the stack with no layer, so the calculation doesn't show which way it moves a threshold.", "threshold_shift_of_all_cells_V": {"mean": -0.204, "standard_error": 0.08, "cells": 128, "mean_from_the_stack_with_no_layer": 0.061}, "r2SCAN": {"vacuum_step_hafnia_less_silica_eV": 1.108, "slab_gap_eV": 3.138, "highest_filled_state_shares": {"O": 0.95, "Si": 0.0, "Hf": 0.05, "Dy": 0.0, "P": 0.0}, "lowest_empty_state_shares": {"O": 0.72, "Si": 0.27, "Hf": 0.0, "Dy": 0.0, "P": 0.0}, "threshold_shift_V": -2.503, "largest_force_left_eV_per_angstrom": 0.154, "dopants": {"Dy": {"effective_coordination_number": 5.41, "oxygen_bond_angstrom": 2.246, "share_of_its_oxygens_on_Si": 0.05, "share_of_its_oxygens_on_Hf": 0.6}, "P": {"effective_coordination_number": 3.91, "oxygen_bond_angstrom": 1.54, "share_of_its_oxygens_on_Si": 0.12, "share_of_its_oxygens_on_Hf": 0.44}}, "Si_O_Si_bridges": 47, "oxygens_on_one_Si": 2, "O_O_bonds": 0}, "structure_from_the_learned_potentials": {"cell_angstrom": [10.5, 10.5, 30.0], "elements": "O O Si O Si O O O O O Si Si O O O O O O O Si O O Si O O O O O Si O O O O Si O Si O Si O O Si O O O Si O O O Si O Si Si Si Si Si O O O O O O O O O Si Si Si Si O Si O Si O O O Hf O O O O O O O Hf Hf O O O O O Hf Hf O O O O O O Hf Hf O O Hf O Hf O O Hf Hf O Hf Hf O O Hf O Hf O O Hf O O O O O O Hf O Hf O O Hf O O O Hf O Hf Hf O O Hf Hf O O O O Dy O O P P O O Dy O O O O O O P P O O Dy Dy O", "tags": "111011001000011111000100110010101011101010011011010000000011000001111111212212121112222111212211112111111221122112221222212122221122111211222112111111111111111111111111", "positions_angstrom": [[2.023, 3.386, 12.112], [10.229, 4.713, 9.645], [2.178, 0.521, 9.586], [2.556, 7.418, 8.829], [1.532, 1.858, 11.991], [5.174, 1.35, 12.563], [2.048, 0.667, 8.002], [3.734, 3.728, 6.069], [1.626, 9.548, 9.972], [0.396, 8.59, 7.785], [4.088, 7.032, 8.479], [5.14, 9.681, 6.95], [4.251, 5.845, 7.392], [2.598, 0.811, 12.578], [4.476, 9.489, 11.779], [9.045, 3.816, 12.204], [0.171, 7.38, 10.041], [0.889, 5.6, 11.791], [7.866, 5.01, 7.68], [4.957, 4.532, 6.753], [5.914, 10.472, 8.151], [8.363, 10.409, 9.186], [1.022, 4.642, 8.642], [4.654, 8.32, 7.689], [7.997, 1.547, 13.017], [6.518, 8.8, 10.277], [7.579, 8.41, 7.98], [7.849, 2.363, 8.419], [9.225, 2.223, 12.179], [9.134, 9.117, 5.908], [0.143, 1.86, 12.864], [1.551, 3.405, 7.731], [7.202, 4.241, 10.18], [1.189, 8.236, 9.133], [6.889, 9.8, 12.624], [10.239, 5.993, 10.69], [5.696, 7.292, 12.24], [7.139, 3.821, 8.499], [3.732, 5.238, 11.802], [9.204, 5.132, 5.537], [2.257, 4.782, 11.344], [6.347, 9.361, 5.874], [3.873, 10.435, 6.277], [2.256, 4.797, 9.715], [5.944, 8.809, 11.763], [7.524, 7.031, 5.793], [6.999, 5.013, 12.963], [1.275, 1.585, 10.418], [2.306, 0.413, 6.419], [3.672, 0.808, 10.205], [7.704, 5.474, 6.131], [7.001, 9.549, 8.975], [0.225, 5.644, 5.924], [2.143, 3.384, 6.189], [7.676, 8.526, 6.355], [5.615, 3.677, 7.97], [6.231, 4.824, 5.725], [2.024, 1.841, 5.685], [4.58, 6.855, 10.033], [9.28, 1.826, 10.638], [0.423, 7.21, 5.468], [0.58, 5.734, 7.518], [1.295, 9.807, 5.753], [1.266, 4.502, 5.36], [0.193, 8.676, 6.193], [4.252, 6.764, 11.661], [7.881, 4.804, 11.564], [8.081, 1.39, 9.682], [8.736, 6.148, 11.269], [6.7, 0.882, 12.277], [6.801, 1.26, 10.69], [3.985, 0.517, 11.793], [9.153, 6.894, 22.806], [4.426, 2.931, 16.555], [7.404, 9.647, 24.579], [5.656, 8.358, 24.199], [1.604, 8.771, 18.465], [2.158, 4.374, 22.616], [6.733, 2.904, 19.412], [3.908, 1.964, 24.638], [3.153, 1.067, 15.745], [3.607, 8.51, 20.402], [6.026, 7.984, 19.665], [9.16, 3.116, 24.204], [0.405, 0.53, 23.105], [5.662, 4.366, 22.619], [0.409, 1.964, 24.633], [0.346, 5.538, 20.962], [1.151, 3.266, 19.494], [8.612, 4.349, 17.326], [9.154, 8.359, 24.198], [9.102, 6.201, 16.75], [3.901, 9.649, 24.574], [7.405, 7.207, 24.626], [2.325, 6.095, 18.897], [6.779, 1.675, 17.026], [3.361, 0.743, 18.369], [5.515, 5.269, 18.734], [7.405, 5.775, 23.099], [5.455, 9.7, 20.487], [7.245, 0.345, 20.845], [0.523, 5.536, 16.695], [2.166, 4.749, 20.378], [5.372, 9.802, 15.829], [4.847, 0.737, 16.998], [3.903, 7.209, 24.625], [3.905, 4.404, 24.571], [2.642, 1.64, 19.868], [1.602, 9.088, 20.436], [0.401, 9.65, 24.57], [3.904, 5.778, 23.099], [7.612, 1.054, 18.985], [9.044, 6.619, 18.632], [7.41, 1.962, 24.64], [3.906, 0.53, 23.111], [0.407, 4.405, 24.567], [9.231, 6.616, 20.524], [5.659, 9.617, 22.621], [2.156, 6.897, 22.802], [5.66, 3.113, 24.206], [2.158, 1.645, 22.817], [10.429, 8.157, 20.736], [5.655, 6.891, 22.809], [3.96, 0.567, 21.023], [2.153, 9.62, 22.616], [9.158, 4.37, 22.616], [2.158, 3.116, 24.202], [5.659, 1.642, 22.824], [4.376, 6.971, 19.318], [1.994, 2.875, 17.167], [9.156, 1.645, 22.82], [7.407, 0.528, 23.112], [9.322, 1.886, 18.037], [7.381, 5.616, 20.98], [2.038, 5.864, 14.106], [2.154, 8.361, 24.195], [4.043, 5.705, 20.96], [5.744, 4.288, 20.483], [0.405, 5.78, 23.094], [7.41, 4.403, 24.574], [9.15, 9.62, 22.619], [1.831, 7.355, 17.236], [0.046, 3.404, 17.659], [0.406, 7.209, 24.621], [3.917, 7.436, 17.382], [8.606, 9.798, 17.985], [8.991, 5.378, 14.554], [6.392, 3.87, 17.265], [1.095, 0.488, 20.596], [4.38, 6.73, 14.541], [2.948, 7.066, 14.163], [8.952, 9.067, 16.698], [10.293, 2.894, 15.693], [3.762, 3.322, 20.266], [8.59, 1.625, 15.809], [7.86, 7.951, 16.397], [6.756, 5.663, 15.52], [2.556, 3.323, 14.782], [2.326, 8.031, 15.176], [5.858, 0.051, 18.696], [7.379, 3.391, 14.874], [2.969, 2.556, 16.018], [7.536, 4.844, 14.468], [10.211, 8.124, 16.682], [3.087, 7.536, 12.606], [5.583, 7.776, 16.026], [0.667, 4.313, 14.35], [9.038, 10.032, 15.52]]}, "structure_after_r2SCAN": {"cell_angstrom": [10.5, 10.5, 30.0], "elements": "O O Si O Si O O O O O Si Si O O O O O O O Si O O Si O O O O O Si O O O O Si O Si O Si O O Si O O O Si O O O Si O Si Si Si Si Si O O O O O O O O O Si Si Si Si O Si O Si O O O Hf O O O O O O O Hf Hf O O O O O Hf Hf O O O O O O Hf Hf O O Hf O Hf O O Hf Hf O Hf Hf O O Hf O Hf O O Hf O O O O O O Hf O Hf O O Hf O O O Hf O Hf Hf O O Hf Hf O O O O Dy O O P P O O Dy O O O O O O P P O O Dy Dy O", "tags": "111011001000011111000100110010101011101010011011010000000011000001111111212212121112222111212211112111111221122112221222212122221122111211222112111111111111111111111111", "positions_angstrom": [[2.133, 3.341, 12.045], [10.21, 4.688, 9.611], [2.17, 0.523, 9.594], [2.556, 7.418, 8.829], [1.527, 1.864, 11.982], [5.16, 1.375, 12.541], [2.048, 0.667, 8.002], [3.734, 3.728, 6.069], [1.612, 9.55, 9.958], [0.396, 8.59, 7.785], [4.088, 7.032, 8.479], [5.14, 9.681, 6.95], [4.251, 5.845, 7.392], [2.564, 0.781, 12.551], [4.471, 9.505, 11.791], [8.993, 3.841, 12.167], [0.196, 7.343, 10.031], [0.844, 5.51, 11.786], [7.866, 5.01, 7.68], [4.957, 4.532, 6.753], [5.914, 10.472, 8.151], [8.358, 10.413, 9.18], [1.022, 4.642, 8.642], [4.654, 8.32, 7.689], [7.972, 1.587, 12.986], [6.486, 8.815, 10.263], [7.579, 8.41, 7.98], [7.849, 2.363, 8.419], [9.216, 2.252, 12.17], [9.134, 9.117, 5.908], [0.138, 1.913, 12.83], [1.551, 3.405, 7.731], [7.174, 4.248, 10.131], [1.189, 8.236, 9.133], [6.898, 9.826, 12.582], [10.226, 5.96, 10.671], [5.69, 7.295, 12.18], [7.139, 3.821, 8.499], [3.78, 5.209, 11.75], [9.204, 5.132, 5.537], [2.276, 4.771, 11.356], [6.347, 9.361, 5.874], [3.873, 10.435, 6.277], [2.237, 4.83, 9.716], [5.932, 8.825, 11.766], [7.524, 7.031, 5.793], [6.823, 4.989, 12.792], [1.255, 1.582, 10.402], [2.306, 0.413, 6.419], [3.666, 0.802, 10.201], [7.704, 5.474, 6.131], [7.001, 9.549, 8.975], [0.225, 5.644, 5.924], [2.143, 3.384, 6.189], [7.676, 8.526, 6.355], [5.615, 3.677, 7.97], [6.231, 4.824, 5.725], [2.024, 1.841, 5.685], [4.637, 6.812, 9.977], [9.271, 1.845, 10.63], [0.423, 7.21, 5.468], [0.58, 5.734, 7.518], [1.295, 9.807, 5.753], [1.266, 4.502, 5.36], [0.193, 8.676, 6.193], [4.266, 6.741, 11.591], [7.836, 4.815, 11.507], [8.079, 1.394, 9.683], [8.716, 6.144, 11.218], [6.684, 0.902, 12.256], [6.788, 1.281, 10.668], [3.968, 0.523, 11.801], [8.732, 6.994, 22.419], [4.137, 2.944, 16.437], [6.983, 9.747, 24.192], [5.235, 8.458, 23.813], [1.241, 8.789, 18.126], [1.737, 4.474, 22.229], [6.388, 2.992, 19.111], [3.487, 2.064, 24.251], [2.958, 1.102, 15.437], [3.253, 8.54, 20.107], [5.582, 8.127, 19.047], [8.739, 3.215, 23.817], [-0.016, 0.63, 22.718], [5.241, 4.466, 22.232], [-0.012, 2.064, 24.246], [-0.059, 5.67, 20.548], [0.743, 3.339, 19.238], [8.38, 4.484, 17.196], [8.733, 8.459, 23.811], [8.828, 6.305, 16.485], [3.48, 9.748, 24.187], [6.984, 7.306, 24.239], [1.962, 6.115, 18.516], [6.554, 1.76, 16.719], [3.238, 0.549, 18.009], [5.158, 5.361, 18.364], [6.984, 5.875, 22.713], [5.022, 9.792, 20.085], [6.852, 0.416, 20.526], [0.246, 5.576, 16.357], [1.777, 4.812, 20.052], [5.265, 9.813, 15.483], [4.69, 0.737, 16.641], [3.482, 7.308, 24.239], [3.484, 4.504, 24.184], [2.332, 1.704, 19.268], [1.262, 9.186, 20.088], [-0.02, 9.75, 24.183], [3.483, 5.877, 22.713], [7.278, 1.212, 18.749], [8.649, 6.952, 18.272], [6.989, 2.062, 24.254], [3.485, 0.63, 22.725], [-0.014, 4.505, 24.18], [8.844, 6.778, 20.18], [5.238, 9.717, 22.234], [1.735, 6.997, 22.415], [5.239, 3.212, 23.819], [1.737, 1.744, 22.43], [10.063, 8.303, 20.401], [5.234, 6.991, 22.422], [3.577, 0.67, 20.602], [1.732, 9.72, 22.229], [8.737, 4.469, 22.229], [1.738, 3.216, 23.815], [5.238, 1.741, 22.437], [3.961, 7.028, 18.956], [1.74, 2.623, 17.14], [8.735, 1.745, 22.433], [6.986, 0.627, 22.726], [9.022, 1.946, 17.86], [6.967, 5.747, 20.582], [2.116, 5.836, 13.978], [1.734, 8.46, 23.808], [3.648, 5.763, 20.591], [5.337, 4.396, 20.131], [-0.016, 5.879, 22.707], [6.989, 4.503, 24.187], [8.729, 9.72, 22.232], [1.521, 7.423, 16.878], [-0.301, 3.441, 17.46], [-0.015, 7.309, 24.235], [3.544, 7.541, 17.04], [8.445, 10.043, 17.123], [8.748, 5.435, 14.361], [6.142, 3.923, 16.986], [0.82, 0.59, 20.042], [4.289, 7.034, 14.376], [2.838, 7.166, 13.957], [8.822, 9.118, 15.972], [10.031, 2.924, 15.509], [3.387, 3.392, 19.819], [8.433, 1.478, 15.638], [7.715, 8.01, 15.783], [6.516, 5.69, 15.338], [2.212, 3.407, 14.813], [2.033, 8.139, 14.793], [5.691, 0.096, 18.326], [7.17, 3.421, 14.735], [2.704, 2.519, 15.918], [7.319, 4.859, 14.313], [10.034, 8.151, 16.147], [2.996, 7.514, 12.35], [5.442, 7.844, 16.02], [0.444, 4.52, 14.314], [8.982, 10.004, 14.748]]}, "notes_on_the_results": {"known_limit": "Where our DFT code holds a lanthanide's 4f shell in the core, it uses pslibrary's PAW files with an added f projector. That projector was set by agreement with VASP, so a repeat in VASP isn't wholly independent. "}, "run_times": ["melt and quench of 2 cells with the learned potential PET-MAD, 64 runs (168 atoms): 2,572 to 6,268 s each on 4 vCPUs (AMD EPYC, Intel Xeon).", "r²SCAN relaxation in our DFT code, 128 runs (168 atoms): 143 to 1,090 s each on 16 vCPUs (AMD EPYC, Intel Xeon).", "HSE06 single point in our DFT code, 4 runs (168 atoms): 658 to 1,428 s each on 16 vCPUs (AMD EPYC, Intel Xeon)."]}